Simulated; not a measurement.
{"material": "Cr₃Ga on AlP(001)", "family": "metallic compounds on III–V and II–VI semiconductors", "design": {"semiconductor": "AlP", "face": "(001)", "contact": "Cr3Ga"}, "name": "Cr₃Ga on AlP(001)", "semiconductor": "AlP", "semiconductor_face": "(001)", "contact": "Cr3Ga", "contact_structure": "relaxed from COD 1524415", "contact_space_group": "Pm-3n", "spin": "none, so any magnetic order is left out", "terminating_element": null, "segregated_element": null, "method": "Periodic cells of alternating semiconductor and contact, each with two interfaces and its own orientation of the contact, which takes the strain. The learned potential PET-MAD chose each cell's endings and arrangement. Our DFT code then relaxed all but the semiconductor's middle in r²SCAN (PAW, 480 eV). A barrier joins r²SCAN's Fermi level to the bulk's HSE06 band edges through the electrostatic potential in that middle, with spin–orbit coupling in the valence edge. It and the interface energy are means of the cell's two interfaces. The interface energy is against the bulk semiconductor and the strained contact, whose strain energy is the learned potential's, at the chemical potentials given, which are in the middle of any range that is left free, and against the pure element for any added atoms. That with no reservoir has each cell at the potentials that favour it least, of those that the two crystals allow. A relaxation has settled once its forces are under 0.12 eV/Å and the next step promises under 0.03 eV, or once they are under 0.35 eV/Å and two steps have gained under 0.03 eV.", "check_against_measurements": {"summary": "This method failed its comparison with measurements on such contacts. Against 47 published barriers of cleanly laid contacts on III–V crystals, nearly all pure metals and two on an antimony-covered face, it was 0.30 eV off (root mean square), and 0.19 eV too low on average. The difference between two contacts on one crystal was 0.22 eV off, which is worse than the 0.17 eV of predicting none, though the difference between two semiconductors under one metal did beat that. These compounds, the ordered alloys and interface energies are unchecked. So these values are this method's, and aren't known to be a real contact's.", "properties": {}}, "notes": ["with one cell, the barrier is that of the arrangement found, and another search could give a different one", "every interface is clean and at 0 K; the search lets the outer 3 to 4 Å of each crystal mix, which for a reactive metal can take up most or all of the contact, as that may be only 11 Å thick", "the search is short and can miss the lowest arrangement, and the barriers have no image lowering or band bending", "the k-mesh is shifted to leave out the zone's centre, so states at a band's very edge aren't sampled; a negative barrier means that the Fermi level lies in the band, and its size is rough", "VASP supplied the band edges' small steps from the k-mesh to the true extrema, and the spin–orbit shift"], "caution": "Some of these results are doubtful; see the notes after them.", "electron_barrier_eV": 0.74, "hole_barrier_eV": 1.52, "hse06_band_gap_eV": 2.26, "interface_energy_J_per_m2": 1.36, "interface_energy_with_no_reservoir_J_per_m2": 1.82, "values_are": "means over the cells", "cells_without_a_result": 0, "barrier_standard_error_eV": 0.19, "barrier_standard_error_is": "from the difference between a cell's two interfaces", "chemical_potentials_against_the_elements_eV": {"Al": -0.75, "P": -0.75, "Cr": -0.03, "Ga": -0.1}, "cells": [{"contact_face": "(110)", "contact_strains_percent": [4.1, -1.9], "area_angstrom2": 89.8, "formula": "Al48Cr72Ga18P54", "electron_barrier_eV": 0.74, "hole_barrier_eV": 1.52, "interface_energy_J_per_m2": 1.36, "rough_electron_barriers_at_the_semiconductors_upper_and_lower_faces_from_the_field_in_its_middle_eV": [0.55, 0.92], "k_mesh": [4, 2, 1], "largest_force_eV_per_angstrom": 0.163, "relaxation_settled": false, "thickest_mixed_layer_angstrom": 0.0, "contact_atoms": 90, "contact_atoms_over_3.6_angstrom_from_the_semiconductors": 54, "structure_from_the_learned_potential": {"lattice_angstrom": [[7.738, 0.0, 0.0], [0.0, 11.608, 0.0], [2.607, -3.256, 34.835]], "species": ["Cr", "Cr", "Cr", "Cr", "Cr", "Cr", "Ga", "Ga", "Ga", "Ga", "Ga", "Ga", "Cr", "Cr", "Cr", "Cr", "Cr", "Cr", "Cr", "Cr", "Cr", "Cr", "Cr", "Cr", "Cr", "Cr", "Cr", "Cr", "Cr", "Cr", "P", "P", "P", "P", "P", "P", "Al", "Al", "Al", "Al", "Al", "Al", "P", "P", "P", "P", "P", "P", "Al", "Al", "Al", "Al", "Al", "Al", "P", "P", "P", "P", "P", "P", "Al", "Al", "Al", "Al", "Al", "Al", "P", "P", "P", "P", "P", "P", "Al", "Al", "Al", "Al", "Al", "Al", "P", "P", "P", "P", "P", "P", "Al", "Al", "Al", "Al", "Al", "Al", "P", "P", "P", "P", "P", "P", "Al", "Al", "Al", "Al", "Al", "Al", "P", "P", "P", "P", "P", "P", "Al", "Al", "Al", "Al", "Al", "Al", "P", "P", "P", "P", "P", "P", "Al", "Al", "Al", "Al", "Al", "Al", "P", "P", "P", "P", "P", "P", "Cr", "Cr", "Cr", "Cr", "Cr", "Cr", "Cr", "Cr", "Cr", "Cr", "Cr", "Cr", "Cr", "Cr", "Cr", "Cr", "Cr", "Cr", "Ga", "Ga", "Ga", "Ga", "Ga", "Ga", "Cr", "Cr", "Cr", "Cr", "Cr", "Cr", "Cr", "Cr", "Cr", "Cr", "Cr", "Cr", "Cr", "Cr", "Cr", "Cr", "Cr", "Cr", "Ga", "Ga", "Ga", "Ga", "Ga", "Ga", "Cr", "Cr", "Cr", "Cr", "Cr", "Cr", "Cr", "Cr", "Cr", "Cr", "Cr", "Cr"], "cartesian_positions_angstrom": [[6.435, 1.83, -14.452], [1.249, 0.85, -14.448], [3.874, 5.684, -14.423], [3.824, 8.569, -14.425], [1.271, 9.541, -14.439], [6.411, 4.715, -14.412], [0.637, 3.276, -13.662], [7.047, 11.002, -13.67], [3.18, 10.971, -13.665], [4.506, 3.304, -13.574], [5.776, 7.116, -13.616], [1.926, 7.139, -13.615], [5.053, 0.834, -12.868], [2.619, 1.829, -12.873], [0.033, 5.702, -12.791], [7.66, 8.558, -12.801], [5.148, 9.554, -12.814], [2.528, 4.683, -12.734], [-0.026, 1.336, -12.164], [1.236, 10.958, -12.063], [6.476, 3.284, -12.019], [2.509, 9.076, -12.022], [5.192, 5.232, -11.968], [3.855, 7.147, -11.982], [3.821, -0.113, -11.312], [3.895, 2.688, -11.1], [6.412, 10.528, -11.258], [1.343, 3.722, -11.266], [6.428, 7.631, -11.234], [1.337, 6.663, -11.206], [5.876, 1.253, -10.766], [1.849, 1.277, -10.816], [0.497, 9.111, -10.618], [7.234, 5.193, -10.622], [4.417, 9.13, -10.635], [3.312, 5.2, -10.56], [5.418, 5.739, -9.107], [2.287, 9.608, -9.103], [1.734, 5.821, -8.829], [5.983, 9.778, -8.868], [2.514, 2.016, -8.703], [5.174, 2.001, -8.654], [5.877, 7.708, -7.671], [2.066, 7.777, -7.545], [2.001, 11.54, -7.618], [5.705, 3.973, -7.523], [1.792, 3.893, -7.479], [5.788, 11.642, -7.426], [3.846, -0.023, -6.118], [3.785, 3.891, -6.136], [3.974, 7.738, -6.162], [0.057, 0.004, -6.172], [-0.112, 3.873, -6.122], [0.058, 7.737, -6.198], [3.869, 1.935, -4.788], [3.869, 5.804, -4.788], [3.869, 9.673, -4.788], [0.0, 1.935, -4.788], [0.0, 5.804, -4.788], [0.0, 9.673, -4.788], [5.804, 9.673, -3.42], [5.804, 1.935, -3.42], [5.804, 5.804, -3.42], [1.935, 9.673, -3.42], [1.935, 1.935, -3.42], [1.935, 5.804, -3.42], [5.804, 11.608, -2.052], [5.804, 3.869, -2.052], [5.804, 7.738, -2.052], [1.935, 11.608, -2.052], [1.935, 3.869, -2.052], [1.935, 7.738, -2.052], [0.0, 7.738, -0.684], [0.0, 0.0, -0.684], [0.0, 3.869, -0.684], [3.869, 7.738, -0.684], [3.869, 0.0, -0.684], [3.869, 3.869, -0.684], [0.0, 9.673, 0.684], [0.0, 1.935, 0.684], [0.0, 5.804, 0.684], [3.869, 9.673, 0.684], [3.869, 1.935, 0.684], [3.869, 5.804, 0.684], [1.935, 5.804, 2.052], [1.935, 9.673, 2.052], [1.935, 1.935, 2.052], [5.804, 5.804, 2.052], [5.804, 9.673, 2.052], [5.804, 1.935, 2.052], [1.935, 7.738, 3.42], [1.935, 11.608, 3.42], [1.935, 3.869, 3.42], [5.804, 7.738, 3.42], [5.804, 11.608, 3.42], [5.804, 3.869, 3.42], [3.869, 3.869, 4.788], [3.869, 7.738, 4.788], [3.869, 0.0, 4.788], [7.738, 3.869, 4.788], [7.738, 7.738, 4.788], [7.738, 0.0, 4.788], [3.843, 5.815, 6.156], [3.896, 9.661, 6.156], [3.868, 1.935, 6.146], [7.692, 5.793, 6.186], [7.785, 9.683, 6.186], [7.736, 1.935, 6.179], [1.911, 5.784, 7.51], [5.828, 9.692, 7.51], [1.952, 1.913, 7.525], [5.783, 1.955, 7.528], [1.998, 9.695, 7.555], [5.742, 5.781, 7.556], [5.921, 0.008, 8.886], [1.814, 3.859, 8.882], [1.89, 7.721, 8.909], [5.844, 7.756, 8.912], [2.241, 0.007, 8.943], [5.492, 3.862, 8.945], [7.517, 3.905, 10.094], [0.219, 11.574, 10.098], [3.866, 7.732, 10.191], [-0.001, 7.734, 10.398], [4.211, 0.284, 10.545], [3.515, 3.578, 10.552], [7.186, 5.749, 11.806], [0.542, 9.729, 11.802], [3.278, 5.816, 11.824], [4.454, 9.663, 11.825], [5.991, 1.964, 11.918], [1.741, 1.907, 11.919], [2.492, 11.092, 12.414], [5.242, 4.38, 12.414], [5.196, 7.238, 12.434], [2.541, 8.248, 12.433], [0.073, 3.46, 12.478], [7.66, 0.416, 12.48], [3.869, 1.932, 12.94], [-0.004, 7.739, 13.136], [2.564, 3.874, 13.187], [5.17, -0.002, 13.188], [1.337, 5.792, 13.264], [6.4, 9.682, 13.267], [3.806, 9.176, 13.981], [3.926, 6.301, 13.98], [6.426, 5.296, 13.996], [1.305, 10.179, 13.992], [6.489, 2.419, 14.1], [1.242, 1.453, 14.101], [3.234, 0.028, 14.774], [4.496, 3.841, 14.777], [5.811, 7.744, 14.816], [1.919, 7.728, 14.814], [0.656, 3.892, 14.865], [7.078, 11.583, 14.866], [2.598, 2.41, 15.614], [5.134, 1.456, 15.61], [2.577, 5.321, 15.625], [5.153, 10.152, 15.619], [7.712, 9.181, 15.626], [0.017, 6.29, 15.631], [5.155, 5.796, 16.378], [0.003, 1.932, 16.414], [2.582, 9.675, 16.37], [6.424, 3.87, 16.444], [1.308, 0.007, 16.443], [3.864, 7.739, 16.432], [6.461, 8.219, 17.203], [1.31, 4.351, 17.227], [3.87, 0.476, 17.2], [1.272, 7.255, 17.206], [3.869, 3.402, 17.21], [6.429, 11.13, 17.23], [3.223, 5.804, 18.012], [5.798, 1.929, 18.017], [0.65, 9.678, 18.0], [7.085, 5.796, 18.014], [1.942, 1.947, 18.026], [4.51, 9.676, 18.006], [5.137, 7.257, 18.798], [-0.021, 3.385, 18.835], [2.568, 11.138, 18.797], [5.164, 4.339, 18.814], [0.012, 0.48, 18.83], [2.587, 8.216, 18.787], [2.587, 3.873, 19.6], [5.189, 0.0, 19.591], [-0.01, 7.74, 19.56], [3.88, 1.954, 19.644], [6.456, 9.694, 19.627], [1.279, 5.799, 19.635]]}, "structure_relaxed_in_r2scan": {"lattice_angstrom": [[7.738, 0.0, 0.0], [0.0, 11.608, 0.0], [2.333, -2.558, 34.866]], "species": ["Cr", "Cr", "Cr", "Cr", "Cr", "Cr", "Ga", "Ga", "Ga", "Ga", "Ga", "Ga", "Cr", "Cr", "Cr", "Cr", "Cr", "Cr", "Cr", "Cr", "Cr", "Cr", "Cr", "Cr", "Cr", "Cr", "Cr", "Cr", "Cr", "Cr", "P", "P", "P", "P", "P", "P", "Al", "Al", "Al", "Al", "Al", "Al", "P", "P", "P", "P", "P", "P", "Al", "Al", "Al", "Al", "Al", "Al", "P", "P", "P", "P", "P", "P", "Al", "Al", "Al", "Al", "Al", "Al", "P", "P", "P", "P", "P", "P", "Al", "Al", "Al", "Al", "Al", "Al", "P", "P", "P", "P", "P", "P", "Al", "Al", "Al", "Al", "Al", "Al", "P", "P", "P", "P", "P", "P", "Al", "Al", "Al", "Al", "Al", "Al", "P", "P", "P", "P", "P", "P", "Al", "Al", "Al", "Al", "Al", "Al", "P", "P", "P", "P", "P", "P", "Al", "Al", "Al", "Al", "Al", "Al", "P", "P", "P", "P", "P", "P", "Cr", "Cr", "Cr", "Cr", "Cr", "Cr", "Cr", "Cr", "Cr", "Cr", "Cr", "Cr", "Cr", "Cr", "Cr", "Cr", "Cr", "Cr", "Ga", "Ga", "Ga", "Ga", "Ga", "Ga", "Cr", "Cr", "Cr", "Cr", "Cr", "Cr", "Cr", "Cr", "Cr", "Cr", "Cr", "Cr", "Cr", "Cr", "Cr", "Cr", "Cr", "Cr", "Ga", "Ga", "Ga", "Ga", "Ga", "Ga", "Cr", "Cr", "Cr", "Cr", "Cr", "Cr", "Cr", "Cr", "Cr", "Cr", "Cr", "Cr"], "cartesian_positions_angstrom": [[6.715, 1.097, -14.426], [1.545, 0.13, -14.437], [4.167, 4.963, -14.433], [4.1, 7.863, -14.449], [1.576, 8.844, -14.434], [6.698, 3.994, -14.426], [0.93, 2.543, -13.633], [7.36, 10.306, -13.635], [3.496, 10.289, -13.606], [4.784, 2.569, -13.581], [6.077, 6.421, -13.643], [2.195, 6.409, -13.66], [5.373, 0.164, -12.862], [2.918, 1.103, -12.867], [0.307, 4.975, -12.863], [7.97, 7.884, -12.883], [5.484, 8.874, -12.896], [2.818, 3.99, -12.756], [0.242, 0.617, -12.059], [1.54, 10.249, -11.982], [6.758, 2.608, -11.994], [2.826, 8.328, -12.063], [5.438, 4.504, -12.02], [4.134, 6.414, -12.047], [3.948, -1.05, -11.073], [4.136, 2.117, -11.062], [6.743, 9.851, -11.175], [1.495, 2.942, -11.226], [6.649, 6.829, -11.228], [1.627, 6.0, -11.233], [6.026, 0.537, -10.73], [2.213, 0.623, -10.806], [0.807, 8.262, -10.691], [7.487, 4.588, -10.665], [4.847, 8.337, -10.822], [3.502, 4.545, -10.547], [5.644, 5.732, -9.148], [2.416, 9.76, -9.117], [1.944, 5.784, -8.816], [5.511, 9.774, -8.883], [2.551, 1.997, -8.801], [5.304, 1.867, -8.745], [5.771, 7.7, -7.619], [2.028, 7.826, -7.592], [1.928, 11.599, -7.586], [5.805, 3.888, -7.601], [1.935, 3.869, -7.461], [5.774, 11.594, -7.4], [3.808, -0.013, -6.127], [3.901, 3.886, -6.143], [3.908, 7.733, -6.157], [0.032, 0.004, -6.158], [-0.032, 3.861, -6.153], [0.011, 7.751, -6.231], [3.869, 1.935, -4.788], [3.869, 5.804, -4.788], [3.869, 9.673, -4.788], [0.0, 1.935, -4.788], [0.0, 5.804, -4.788], [0.0, 9.673, -4.788], [5.804, 9.673, -3.42], [5.804, 1.935, -3.42], [5.804, 5.804, -3.42], [1.935, 9.673, -3.42], [1.935, 1.935, -3.42], [1.935, 5.804, -3.42], [5.804, 11.608, -2.052], [5.804, 3.869, -2.052], [5.804, 7.738, -2.052], [1.935, 11.608, -2.052], [1.935, 3.869, -2.052], [1.935, 7.738, -2.052], [0.0, 7.738, -0.684], [0.0, 0.0, -0.684], [0.0, 3.869, -0.684], [3.869, 7.738, -0.684], [3.869, 0.0, -0.684], [3.869, 3.869, -0.684], [0.0, 9.673, 0.684], [0.0, 1.935, 0.684], [0.0, 5.804, 0.684], [3.869, 9.673, 0.684], [3.869, 1.935, 0.684], [3.869, 5.804, 0.684], [1.935, 5.804, 2.052], [1.935, 9.673, 2.052], [1.935, 1.935, 2.052], [5.804, 5.804, 2.052], [5.804, 9.673, 2.052], [5.804, 1.935, 2.052], [1.935, 7.738, 3.42], [1.935, 11.608, 3.42], [1.935, 3.869, 3.42], [5.804, 7.738, 3.42], [5.804, 11.608, 3.42], [5.804, 3.869, 3.42], [3.869, 3.869, 4.788], [3.869, 7.738, 4.788], [3.869, 0.0, 4.788], [7.738, 3.869, 4.788], [7.738, 7.738, 4.788], [7.738, 0.0, 4.788], [3.854, 5.82, 6.155], [3.887, 9.657, 6.154], [3.871, 1.935, 6.139], [7.706, 5.796, 6.18], [7.765, 9.68, 6.179], [7.738, 1.935, 6.172], [1.925, 5.811, 7.522], [5.812, 9.665, 7.528], [1.956, 1.918, 7.519], [5.784, 1.951, 7.522], [1.978, 9.684, 7.55], [5.758, 5.795, 7.56], [5.883, 0.002, 8.884], [1.862, 3.868, 8.879], [1.872, 7.732, 8.934], [5.86, 7.746, 8.95], [2.201, 0.01, 8.916], [5.538, 3.858, 8.927], [7.564, 3.912, 10.088], [0.185, 11.558, 10.092], [3.86, 7.748, 10.189], [0.006, 7.745, 10.475], [4.165, 0.155, 10.526], [3.569, 3.712, 10.535], [7.176, 5.715, 11.771], [0.61, 9.76, 11.776], [3.314, 5.846, 11.812], [4.464, 9.638, 11.82], [6.014, 1.968, 11.887], [1.773, 1.894, 11.885], [2.577, 11.108, 12.419], [5.202, 4.368, 12.413], [5.238, 7.275, 12.445], [2.553, 8.196, 12.447], [0.101, 3.457, 12.455], [7.685, 0.406, 12.464], [3.894, 1.933, 12.997], [0.023, 7.737, 13.153], [2.585, 3.862, 13.229], [5.2, 0.008, 13.234], [1.363, 5.797, 13.246], [6.42, 9.677, 13.252], [3.838, 9.162, 14.005], [3.947, 6.311, 13.996], [6.464, 5.325, 13.997], [1.32, 10.148, 14.009], [6.5, 2.393, 14.08], [1.279, 1.466, 14.078], [3.241, 0.016, 14.782], [4.546, 3.853, 14.78], [5.839, 7.747, 14.826], [1.944, 7.722, 14.829], [0.658, 3.879, 14.85], [7.122, 11.591, 14.859], [2.631, 2.424, 15.622], [5.156, 1.446, 15.618], [2.593, 5.309, 15.619], [5.19, 10.161, 15.62], [7.749, 9.19, 15.628], [0.032, 6.284, 15.63], [5.18, 5.798, 16.382], [0.021, 1.931, 16.413], [2.604, 9.674, 16.382], [6.46, 3.867, 16.44], [1.326, -0.001, 16.438], [3.892, 7.736, 16.425], [6.478, 8.207, 17.225], [1.328, 4.35, 17.214], [3.885, 0.461, 17.22], [1.305, 7.261, 17.228], [3.884, 3.39, 17.208], [6.456, 11.125, 17.233], [3.258, 5.809, 18.023], [5.824, 1.927, 18.028], [0.675, 9.677, 18.024], [7.112, 5.795, 18.027], [1.952, 1.933, 18.031], [4.534, 9.668, 18.026], [5.185, 7.281, 18.835], [0.01, 3.385, 18.846], [2.609, 11.14, 18.828], [5.184, 4.336, 18.819], [0.027, 0.456, 18.854], [2.603, 8.21, 18.824], [2.592, 3.872, 19.602], [5.187, 0.002, 19.624], [0.012, 7.744, 19.611], [3.895, 1.911, 19.653], [6.478, 9.664, 19.652], [1.319, 5.795, 19.637]]}}], "notes_on_the_results": {"notes": ["in cell 1 the two interfaces together are rich in the semiconductor's anions, as the search could choose among a face's endings and add atoms; a real contact with fewer to draw on could have another barrier", "the relaxation of cell 1 stopped before it had settled, so those values aren't a fully relaxed interface's", "the search could add or remove atoms at the chemical potentials given, as if from a reservoir, and the interface energy includes what that gained; had the two crystals been their only source, with pure elements left over, the same cells would give 1.82 J/m², or less if those elements reacted in turn"]}, "run_times": ["structure search with the learned potential PET-MAD, 3 runs (189 to 208 atoms): 1,060 to 1,511 s each on 16 vCPUs (AMD EPYC).", "r²SCAN relaxation in our DFT code (192 atoms): 1,197 s on 16 vCPUs (Intel Xeon).", "r²SCAN single point in our DFT code (192 atoms): 1,572 s on 16 vCPUs (Intel Xeon)."]}